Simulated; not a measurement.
{"formula": "Cu5Au6Ga", "space_group": "P2/m", "property": "plasma frequency and Fermi velocity", "method": {"name": "r²SCAN", "program": "The DFT code and BoltzTraP2 26.3.1", "known_error": "In our tests on 28 metals, its plasma frequencies missed the measured ones by 13% in the median and were mostly too high, most of all in the magnets Fe and FeSn, at 1.7 and 2.6 times the measured."}, "notes": ["BoltzTraP2 interpolated the bands from 2328 irreducible k-points. The sums over the Fermi surface are at 300 K, without spin–orbit coupling. The plasma frequency is Drude's, unscreened. All electrons are taken to have one mean free path λ, which isn't calculated. Correlations that make electrons heavier are left out."], "structure": {"cell": {"a": 4.563, "b": 5.776, "c": 7.055, "beta": 107.11}, "sites": [["Cu", "1a", 0, 0, 0], ["Cu", "2m", 0.2659, 0, 0.6628], ["Cu", "2n", 0.2654, 0.5, 0.659], ["Au", "2j", 0.5, 0.2481, 0], ["Au", "4o", 0.2242, 0.2487, 0.3324], ["Ga", "1b", 0, 0.5, 0]], "relaxed_in": "r²SCAN", "starting_structure": "a calculated one from the Alexandria database"}, "values": {"plasma_frequency_eV": 7.36, "rms_fermi_velocity_1e5_m_per_s": 10.5, "resistivity_times_mean_free_path_1e-16_ohm_m2": 9.82, "lowest_plasma_frequency_eV": 7.28, "highest_plasma_frequency_eV": 7.41, "resistivity_times_mean_free_path_along_best_axis_1e-16_ohm_m2": 9.6, "resistivity_times_mean_free_path_along_worst_axis_1e-16_ohm_m2": 9.99}, "ground_state": {"method": "r²SCAN", "program": "dft", "energy_above_hull_meV_per_atom": 13, "magnetic_order": "none"}, "notes_on_the_results": {"notes": ["The plasma frequency is 7.41 eV at 7° from the normal to the ab plane, 7.38 at 7° from a and 7.28 along b, with a root mean square of 7.36. On their own k-mesh, these sums have 0.28 states per eV and atom at the Fermi level.", "The resistivity times λ is 9.60 × 10⁻¹⁶ Ω m² at 4° from a, 9.88 at 4° from the normal to the ab plane and 9.99 along b, with a harmonic mean of 9.82."]}, "run_times": {"this_property": ["r²SCAN single point with band energies, 10 runs (12 atoms, 270 k-points): from 16 s (bands at 126 k-points) to 40 s (bands at 776 k-points) on 16 vCPUs, summing to 4.7 min.", "BoltzTraP2, band interpolation and Boltzmann transport, 4 runs (12 atoms): from 13 s (7 bands, 846 irreducible k-points) to 33 s (7 bands, 2,328 irreducible k-points) on 4 vCPUs, summing to 79 s.", "Together these used 80 vCPU-minutes."]}}